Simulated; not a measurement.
{"formula": "Mn3FeS4", "space_group": "P-43m", "property": "Bader charges", "method": {"name": "r²SCAN, with Bader's analysis of the density", "program": "our DFT code", "known_error": "In our tests on over 100 crystals, our DFT code's and VASP's mean charges of an element differed by 0.01 e in the median, and by about 0.3 e at most, in perchlorates, where our DFT code's match a calculation with all the electrons."}, "notes": ["A Bader charge is not an oxidation state: in a salt it's usually smaller, and in an alloy it also counts how the atoms share the space.", "Our own script averages the atoms' charges, and gives any maximum of the density on a bond between two like atoms of a non-metal or metalloid to those atoms.", "The remaining notes are on the crystal's structure and ground state.", "r²SCAN's large moments can open a gap in a chalcogenide or pnictide of Fe, Co or Ni that is really a metal, as FeSe is, though a real gap may also be over twice as wide.", "r²SCAN can choose the wrong magnetic order, or give one to a crystal that really has none."], "caution": "The crystal's structure or ground state is in some doubt; see the notes after the results.", "values": {"mean_charges_e": {"Mn": 1.18, "Fe": 0.82, "S": -1.09}, "mean_basin_volumes_Å3": {"Mn": 13.6, "Fe": 11.8, "S": 31.0}}, "structure": {"cell": {"a": 5.613}, "sites": [["Mn", "3c", 0, 0.5, 0.5], ["Fe", "1b", 0.5, 0.5, 0.5], ["S", "4e", 0.2606, 0.2606, 0.2606]], "relaxed_in": "r²SCAN", "starting_structure": "a calculated one from the Open Quantum Materials Database"}, "ground_state": {"method": "r²SCAN", "program": "our DFT code", "energy_above_hull_meV_per_atom": 91, "magnetic_order": "ferrimagnetic"}, "notes_on_the_results": {"notes": ["The remaining notes are on the crystal's structure and ground state.", "In its magnetic order, a distortion strains the crystal by up to 1.4% and shifts atoms by up to 0.02 Å, which is averaged out in the structure that is given."]}, "run_times": {"this_property": ["Our DFT code, r²SCAN single point with Bader charges (8 atoms, 250 k-points, spin-polarised): 56 s on 4 vCPUs (AMD EPYC)."]}}